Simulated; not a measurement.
{"formula": "BeGeAs2", "space_group": "I-42d", "property": "elastic stiffness", "method": {"name": "r²SCAN, from the stresses under strains of about 1% with the atoms relaxed, at 0 K", "program": "dft", "known_error": "In our tests of r²SCAN on semiconductors and insulators without moments, the bulk modulus was typically 6% from the measured one (167 crystals), and the shear modulus 4%, mostly too high (57)."}, "notes": ["The constants are the independent ones, in Voigt's notation, with x along a and y in the plane of a and b.", "The first three moduli are a polycrystal's, as Hill's means of Reuss's and Voigt's bounds, and they give the sound speeds and the Debye temperature. The hydrostatic bulk modulus is a single crystal's, in the limit of zero pressure. The minimum conductivity is Cahill's estimate of what vibrations alone would carry in the same solid fully disordered, at high temperature, and isn't the crystal's.", "An elastically stable crystal can still have unstable vibrations."], "values": {"bulk_modulus_GPa": 76.9, "shear_modulus_GPa": 58.4, "young_modulus_GPa": 140, "poisson_ratio": 0.2, "elastically_stable": true, "elastic_constants_GPa": {"C11": 134, "C12": 49.1, "C13": 47.1, "C33": 137, "C44": 70.6, "C66": 71.6}, "density_g_per_cm3": 4.86, "hydrostatic_bulk_modulus_GPa": 76.9, "bulk_modulus_bounds_GPa": [76.9, 76.9], "shear_modulus_bounds_GPa": [56.7, 60.0], "universal_anisotropy_index": 0.29, "bulk_over_shear_modulus": 1.32, "young_moduli_along_x_y_z_GPa": [109, 109, 113], "linear_compressibilities_along_x_y_z_per_TPa": [4.35, 4.35, 4.3], "longitudinal_sound_speed_km_per_s": 5.64, "transverse_sound_speed_km_per_s": 3.47, "mean_sound_speed_km_per_s": 3.82, "debye_temperature_K": 421, "minimum_lattice_thermal_conductivity_W_per_m_K": 0.96}, "structure": {"cell": {"a": 5.399, "c": 10.85}, "sites": [["Be", "4a", 0, 0, 0], ["Ge", "4b", 0, 0, 0.5], ["As", "8d", 0.2217, 0.25, 0.125]], "relaxed_in": "r²SCAN", "starting_structure": "a calculated one from the Materials Project"}, "ground_state": {"method": "r²SCAN", "program": "dft", "energy_above_hull_meV_per_atom": 0, "magnetic_order": "none"}, "notes_on_the_results": {"notes": ["The remaining notes are on the crystal's structure and ground state.", "At its size, the gap in r²SCAN is typically 20 to 40% too narrow, by our tests, and can be under half the real one."]}, "run_times": {"this_property": ["r²SCAN relaxation in a fixed cell for the elastic constants, 4 runs (8 atoms, 392 k-points, 4 steps): 15 to 34 s each on 16 vCPUs (AMD EPYC), summing to 1.7 min."]}}